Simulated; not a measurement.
{"material": "amorphous Sc₂O₃ on monolayer MoSe₂", "family": "amorphous insulators on monolayer channels", "design": {"channel": "MoSe2", "host": "Sc", "guest": null, "share": 0.5, "nitrogen": 0}, "what": "one periodic stack of amorphous Sc₂O₃ and monolayer MoSe₂, with two interfaces", "formula": "Mo12Sc50H8O79Se24", "method": "A stack is periodic, with one perfect trigonal prismatic sheet of 12 formula units between the two faces of a film of the insulator. The film was melted and quenched alone by the learned potential PET-MAD, with every mass set to 25 u, and four hydrogens on each face, which extra anions balance (two H₂O in an oxide). Restraints kept it within 21 Å, the anions apart, and each hydrogen on an anion near its face. That potential, with D3's dispersion, laid the sheet on the film and set the stack's height. Then r²SCAN+rVV10 relaxed its atoms for up to about eight steps at Γ, and r²SCAN at one other k-point lined up the sheet and the film's middle by the potentials at their atoms. The insulator's edges are medians over 6 cells of the glass alone, which PET-MAD quenched and r²SCAN relaxed. They are from PBE0 with 1/ε∞ of exact exchange, in one snapshot of PET-MAD's zero-point and 300 K vibrations. The sheet is cut from the 2H crystal, as r²SCAN+rVV10 relaxes that. Its edges are the free sheet's in HSE06, each moved as spin–orbit coupling moves r²SCAN's. The code is our DFT code, but for the crystal, the spin–orbit shifts and the glass's ε∞, which are VASP's.", "check_against_measurements": {"summary": "This method failed its check, against 20 barriers for holes by photoemission on MoS₂ and WS₂ of one or more layers. A change of insulator was 1.31 eV off (root mean square), where 0.5 was allowed and predicting no change gives 1.28. The values were 1.0 eV off, and the worst, one each of TiO₂ and ZnO, 2.5 eV. Three changes of channel on silica were 0.95 eV off, against 0.57. Six conduction edges by internal photoemission were from 0.4 eV too low to 1.4 eV too high. These figures are from before hydrogen was tethered to the anions in the melt. The channel's gap, which the barrier for electrons subtracts, is unchecked, as are the density, the permittivity and the bonds.", "properties": {}}, "caveats": ["The barriers rest on the dipoles of the film's faces, which the potential and the assumed amount of hydrogen set, and the standard errors leave that out. The potential feels no long-range field, and nothing keeps a film unpolarised. So a stack's barriers are for the film's middle, between faces whose own can differ by 2 eV. An insulator that is grown on a sheet may meet it quite differently, and its screening of the sheet's gap isn't included.", "A stack has a gap if r²SCAN gives it over 0.3 eV at its one k-point. The others are averaged in, and the mean is unsound if they are the majority.", "By our own rule, a cell is partly crystallised if its cations' strongest Bragg peak is over half a perfect crystal's. Glassy ones have 0.15 to 0.4 of it, and some lie between.", "The hybrid's gaps of these glasses can miss those of real films by about 2 eV either way. Silica's is 9.9 eV against a measured 8.9 (Afanas'ev and Stesmans, 2000).", "The quick quench leaves defects in some films, such as molecules of water, or silicon with under four anions."], "this_stack": {"electron_barrier_ev": 2.139, "hole_barrier_ev": 1.839, "r2scan_gap_at_one_k_point_ev": 1.982}, "mean_of_all_stacks": {"electron_barrier_ev": 2.256, "hole_barrier_ev": 1.722, "percent_with_a_gap": 100.0}, "partly_crystallised": false, "strongest_bragg_peak_of_the_cations": 0.243, "closest_pair_across_without_hydrogen": {"atoms": "Se–O", "angstrom": 2.92}, "hydrogens_on_no_anion": 0, "quench_ps": 13.8, "structure_from_learned_potential": {"lattice_angstrom": [[11.46, 0.0, 0.0], [-5.73, 9.924, 0.0], [0.0, 0.0, 22.823]], "sites_fractional": [["Mo", 0.1521, 0.6527, 0.0609], ["Se", 0.8209, 0.3201, 0.9866], ["Se", 0.8178, 0.3193, 0.1313], ["Mo", 0.3193, 0.9857, 0.0597], ["Se", 0.9873, 0.6531, 0.9875], ["Se", 0.9848, 0.6528, 0.1326], ["Mo", 0.1524, 0.1503, 0.0604], ["Se", 0.8184, 0.8169, 0.9869], ["Se", 0.8191, 0.8188, 0.1327], ["Mo", 0.3219, 0.4859, 0.0621], ["Se", 0.9861, 0.1513, 0.9872], ["Se", 0.9836, 0.1475, 0.1307], ["Mo", 0.4862, 0.8182, 0.0601], ["Se", 0.1553, 0.4851, 0.9903], ["Se", 0.1516, 0.4835, 0.1329], ["Mo", 0.4864, 0.3183, 0.0603], ["Se", 0.1525, 0.9851, 0.9871], ["Se", 0.1525, 0.9847, 0.1328], ["Mo", 0.6524, 0.6526, 0.0606], ["Se", 0.3179, 0.3194, 0.9895], ["Se", 0.3208, 0.3169, 0.133], ["Mo", 0.8176, 0.9828, 0.059], ["Se", 0.4852, 0.6508, 0.9881], ["Se", 0.4876, 0.6539, 0.1339], ["Mo", 0.6518, 0.1516, 0.059], ["Se", 0.3186, 0.8176, 0.9878], ["Se", 0.32, 0.8201, 0.1318], ["Mo", 0.8198, 0.4869, 0.0596], ["Se", 0.4853, 0.152, 0.9869], ["Se", 0.4866, 0.1515, 0.1322], ["Mo", 0.9856, 0.8188, 0.0599], ["Se", 0.6519, 0.4863, 0.9885], ["Se", 0.6534, 0.4855, 0.1329], ["Mo", 0.9848, 0.3167, 0.0604], ["Se", 0.651, 0.9838, 0.9867], ["Se", 0.6533, 0.9864, 0.132], ["O", 0.5741, 0.1537, 0.2928], ["O", 0.4968, 0.0766, 0.7232], ["O", 0.335, 0.8019, 0.4037], ["Sc", 0.8641, 0.4201, 0.4644], ["O", 0.9628, 0.0159, 0.5352], ["Sc", 0.3291, 0.9647, 0.4346], ["O", 0.1588, 0.3923, 0.8163], ["Sc", 0.7331, 0.843, 0.3371], ["O", 0.4447, 0.3254, 0.8733], ["O", 0.5285, 0.7515, 0.3482], ["O", 0.731, 0.7663, 0.7622], ["Sc", 0.5875, 0.3393, 0.8126], ["Sc", 0.3994, 0.8604, 0.7251], ["O", 0.0101, 0.3959, 0.7209], ["Sc", 0.5819, 0.3158, 0.3427], ["O", 0.8926, 0.9125, 0.2817], ["Sc", 0.7173, 0.9841, 0.633], ["Sc", 0.4811, 0.4295, 0.7122], ["Sc", 0.7391, 0.7267, 0.6682], ["Sc", 0.3267, 0.6742, 0.338], ["Sc", 0.3098, 0.3454, 0.8123], ["Sc", 0.6803, 0.0819, 0.7731], ["O", 0.7873, 0.3829, 0.3257], ["Sc", 0.8975, 0.2842, 0.6478], ["O", 0.4191, 0.161, 0.3944], ["Sc", 0.7735, 0.2075, 0.3022], ["O", 0.5829, 0.4349, 0.4139], ["O", 0.4116, 0.2526, 0.7674], ["Sc", 0.1608, 0.5827, 0.5888], ["O", 0.8874, 0.7611, 0.4982], ["Sc", 0.8565, 0.5229, 0.692], ["O", 0.3124, 0.7646, 0.6272], ["O", 0.5606, 0.2224, 0.5535], ["O", 0.2097, 0.8322, 0.503], ["Sc", 0.5212, 0.2763, 0.4702], ["O", 0.111, 0.0051, 0.6971], ["O", 0.4675, 0.3948, 0.5315], ["Sc", 0.0795, 0.927, 0.5054], ["O", 0.5665, 0.0037, 0.592], ["O", 0.8779, 0.9196, 0.4017], ["O", 0.0255, 0.6205, 0.6357], ["Sc", 0.4696, 0.7142, 0.6186], ["O", 0.7072, 0.6611, 0.3577], ["O", 0.4825, 0.9818, 0.4829], ["O", 0.3611, 0.5835, 0.42], ["Sc", 0.6357, 0.4192, 0.5849], ["O", 0.1377, 0.9466, 0.4175], ["O", 0.3425, 0.0388, 0.6235], ["Sc", 0.5778, 0.1599, 0.6441], ["O", 0.7065, 0.9715, 0.4662], ["O", 0.0702, 0.545, 0.8665], ["O", 0.1874, 0.2126, 0.5868], ["O", 0.3234, 0.5266, 0.5968], ["Sc", 0.8866, 0.1044, 0.4125], ["O", 0.3795, 0.7147, 0.5189], ["O", 0.1191, 0.1326, 0.8037], ["O", 0.3192, 0.6645, 0.7507], ["O", 0.1444, 0.2591, 0.238], ["O", 0.2903, 0.7759, 0.2755], ["Sc", 0.3708, 0.9117, 0.5643], ["Sc", 0.0952, 0.8183, 0.6737], ["Sc", 0.202, 0.6521, 0.4621], ["O", 0.9096, 0.7275, 0.7108], ["O", 0.0075, 0.2727, 0.3428], ["O", 0.7436, 0.5043, 0.8567], ["Sc", 0.9635, 0.56, 0.3375], ["Sc", 0.0838, 0.3877, 0.2635], ["O", 0.4902, 0.3992, 0.3003], ["O", 0.0601, 0.3836, 0.5962], ["O", 0.9523, 0.8415, 0.8257], ["O", 0.2668, 0.3446, 0.7196], ["Sc", 0.5265, 0.7111, 0.7615], ["Sc", 0.9252, 0.9483, 0.7565], ["O", 0.8958, 0.2257, 0.2399], ["O", 0.895, 0.2534, 0.4694], ["O", 0.4819, 0.3054, 0.6471], ["O", 0.679, 0.2571, 0.4473], ["O", 0.5406, 0.8951, 0.7919], ["O", 0.8923, 0.5755, 0.4135], ["O", 0.7726, 0.5978, 0.6194], ["O", 0.8507, 0.9282, 0.669], ["O", 0.2376, 0.8824, 0.7354], ["O", 0.4706, 0.522, 0.7917], ["O", 0.939, 0.5551, 0.7772], ["O", 0.0485, 0.5433, 0.2578], ["Sc", 0.8671, 0.4363, 0.8472], ["Sc", 0.9738, 0.1111, 0.2779], ["Sc", 0.8131, 0.6512, 0.7937], ["O", 0.2969, 0.1117, 0.4961], ["O", 0.0831, 0.1924, 0.4448], ["Sc", 0.3555, 0.2009, 0.5764], ["O", 0.863, 0.0815, 0.78], ["Sc", 0.5024, 0.5425, 0.3682], ["Sc", 0.2901, 0.3082, 0.2969], ["O", 0.7586, 0.3549, 0.639], ["Sc", 0.7485, 0.6147, 0.4388], ["Sc", 0.0243, 0.239, 0.5267], ["O", 0.7116, 0.2573, 0.8178], ["O", 0.0477, 0.8614, 0.5922], ["Sc", 0.229, 0.1562, 0.4139], ["Sc", 0.3195, 0.0833, 0.7165], ["O", 0.0361, 0.5667, 0.5187], ["Sc", 0.018, 0.9071, 0.346], ["O", 0.8297, 0.1488, 0.5758], ["Sc", 0.166, 0.3928, 0.4037], ["O", 0.7631, 0.4891, 0.5146], ["O", 0.1419, 0.1077, 0.3281], ["Sc", 0.676, 0.1178, 0.51], ["Sc", 0.3863, 0.5266, 0.5073], ["Sc", 0.0268, 0.0348, 0.6247], ["O", 0.6041, 0.6863, 0.4695], ["O", 0.667, 0.8022, 0.5857], ["O", 0.776, 0.0469, 0.3363], ["Sc", 0.1361, 0.5412, 0.7796], ["O", 0.6766, 0.4779, 0.7406], ["O", 0.183, 0.4365, 0.4921], ["Sc", 0.1986, 0.3516, 0.6421], ["O", 0.7316, 0.131, 0.6874], ["O", 0.113, 0.5467, 0.3857], ["O", 0.5355, 0.6098, 0.6761], ["O", 0.0534, 0.7618, 0.3142], ["O", 0.0143, 0.189, 0.6703], ["O", 0.5575, 0.8429, 0.685], ["O", 0.272, 0.4834, 0.306], ["Sc", 0.5072, 0.8075, 0.4457], ["Sc", 0.7718, 0.8547, 0.5089], ["Sc", 0.9276, 0.6509, 0.5601], ["Sc", 0.0422, 0.2464, 0.7568], ["O", 0.3149, 0.3468, 0.3864], ["H", 0.3307, 0.8099, 0.2378], ["H", 0.1279, 0.6311, 0.2499], ["H", 0.1401, 0.7873, 0.2955], ["H", 0.4975, 0.0641, 0.2925], ["H", 0.115, 0.5132, 0.8924], ["H", 0.0432, 0.8638, 0.8347], ["H", 0.4872, 0.3916, 0.9038], ["H", 0.079, 0.1098, 0.8423]]}, "structure_after_r2scan": {"lattice_angstrom": [[11.46, 0.0, 0.0], [-5.73, 9.924, 0.0], [0.0, 0.0, 22.823]], "sites_fractional": [["Mo", 0.1013, 0.5552, 0.0579], ["Se", 0.7691, 0.2201, 0.9857], ["Se", 0.7651, 0.218, 0.1312], ["Mo", 0.2683, 0.8872, 0.0582], ["Se", 0.9328, 0.553, 0.9861], ["Se", 0.9345, 0.5537, 0.1317], ["Mo", 0.1019, 0.0536, 0.06], ["Se", 0.7675, 0.7206, 0.9864], ["Se", 0.7687, 0.72, 0.1328], ["Mo", 0.2696, 0.3861, 0.0594], ["Se", 0.9352, 0.0533, 0.987], ["Se", 0.9354, 0.0546, 0.1328], ["Mo", 0.4351, 0.7198, 0.0588], ["Se", 0.1019, 0.3857, 0.9868], ["Se", 0.1022, 0.39, 0.1301], ["Mo", 0.4352, 0.2193, 0.0586], ["Se", 0.1007, 0.8873, 0.9862], ["Se", 0.1018, 0.8857, 0.1321], ["Mo", 0.6024, 0.5538, 0.0597], ["Se", 0.2672, 0.2183, 0.9864], ["Se", 0.2712, 0.2199, 0.1319], ["Mo", 0.7685, 0.8867, 0.0599], ["Se", 0.4357, 0.5533, 0.9866], ["Se", 0.4352, 0.5534, 0.1325], ["Mo", 0.6006, 0.0525, 0.058], ["Se", 0.2695, 0.7211, 0.9854], ["Se", 0.2681, 0.7206, 0.1306], ["Mo", 0.7684, 0.3863, 0.0593], ["Se", 0.4347, 0.0535, 0.985], ["Se", 0.4348, 0.0525, 0.1315], ["Mo", 0.9338, 0.7201, 0.0589], ["Se", 0.6032, 0.3867, 0.9875], ["Se", 0.6018, 0.3859, 0.1324], ["Mo", 0.9339, 0.2196, 0.0596], ["Se", 0.6024, 0.8857, 0.986], ["Se", 0.6005, 0.8867, 0.132], ["O", 0.5918, 0.1749, 0.2953], ["O", 0.5092, 0.103, 0.724], ["O", 0.3493, 0.825, 0.404], ["Sc", 0.879, 0.447, 0.4643], ["O", 0.9754, 0.0414, 0.5354], ["Sc", 0.3428, 0.988, 0.4338], ["O", 0.1705, 0.421, 0.8147], ["Sc", 0.7465, 0.8658, 0.3369], ["O", 0.4451, 0.3564, 0.8751], ["O", 0.5424, 0.7768, 0.3496], ["O", 0.743, 0.7954, 0.7619], ["Sc", 0.5958, 0.3714, 0.8157], ["Sc", 0.4112, 0.8861, 0.7248], ["O", 0.0164, 0.4247, 0.7214], ["Sc", 0.6002, 0.3377, 0.3449], ["O", 0.9067, 0.9325, 0.282], ["Sc", 0.7291, 0.0112, 0.6339], ["Sc", 0.4951, 0.4567, 0.712], ["Sc", 0.7517, 0.754, 0.6678], ["Sc", 0.3409, 0.698, 0.3379], ["Sc", 0.3193, 0.3732, 0.8104], ["Sc", 0.6887, 0.1114, 0.7739], ["O", 0.8068, 0.4072, 0.3252], ["Sc", 0.9085, 0.311, 0.6475], ["O", 0.4315, 0.185, 0.3948], ["Sc", 0.7928, 0.2319, 0.302], ["O", 0.5966, 0.4598, 0.4145], ["O", 0.4238, 0.2801, 0.7682], ["Sc", 0.1718, 0.6097, 0.5908], ["O", 0.9016, 0.7862, 0.4984], ["Sc", 0.8674, 0.5478, 0.6944], ["O", 0.3266, 0.7916, 0.6269], ["O", 0.5754, 0.2485, 0.5531], ["O", 0.2245, 0.8588, 0.5031], ["Sc", 0.5321, 0.3, 0.4704], ["O", 0.1236, 0.032, 0.6972], ["O", 0.4806, 0.4196, 0.5317], ["Sc", 0.0932, 0.9518, 0.5059], ["O", 0.5796, 0.0301, 0.5919], ["O", 0.8906, 0.9413, 0.4024], ["O", 0.0378, 0.6474, 0.6375], ["Sc", 0.4832, 0.7408, 0.6178], ["O", 0.7202, 0.684, 0.3575], ["O", 0.4964, 0.01, 0.4828], ["O", 0.3748, 0.6063, 0.42], ["Sc", 0.65, 0.4456, 0.5847], ["O", 0.151, 0.9703, 0.4181], ["O", 0.358, 0.0673, 0.6239], ["Sc", 0.5901, 0.1872, 0.6447], ["O", 0.7202, 0.997, 0.4661], ["O", 0.079, 0.5577, 0.8684], ["O", 0.1999, 0.2385, 0.5872], ["O", 0.3366, 0.5525, 0.5967], ["Sc", 0.9004, 0.1265, 0.4128], ["O", 0.3938, 0.7398, 0.5182], ["O", 0.1281, 0.1604, 0.8021], ["O", 0.3299, 0.6904, 0.7505], ["O", 0.1618, 0.2782, 0.2382], ["O", 0.3135, 0.8096, 0.2758], ["Sc", 0.3845, 0.9401, 0.5645], ["Sc", 0.1048, 0.8442, 0.675], ["Sc", 0.2171, 0.6774, 0.4632], ["O", 0.9194, 0.7531, 0.7116], ["O", 0.0235, 0.2986, 0.342], ["O", 0.7518, 0.5352, 0.8591], ["Sc", 0.9821, 0.5842, 0.337], ["Sc", 0.1018, 0.4085, 0.2623], ["O", 0.5053, 0.4184, 0.3018], ["O", 0.073, 0.4105, 0.5966], ["O", 0.9639, 0.8717, 0.8261], ["O", 0.2817, 0.3729, 0.7189], ["Sc", 0.5384, 0.7382, 0.7614], ["Sc", 0.9349, 0.9773, 0.7567], ["O", 0.9143, 0.2495, 0.2393], ["O", 0.9073, 0.2781, 0.4691], ["O", 0.4973, 0.3321, 0.6472], ["O", 0.692, 0.285, 0.4456], ["O", 0.5525, 0.9222, 0.7915], ["O", 0.9065, 0.5999, 0.4123], ["O", 0.7854, 0.6235, 0.62], ["O", 0.8639, 0.9561, 0.6692], ["O", 0.2497, 0.9087, 0.7352], ["O", 0.4856, 0.5491, 0.7912], ["O", 0.9505, 0.5862, 0.7801], ["O", 0.0795, 0.5722, 0.2587], ["Sc", 0.8765, 0.4666, 0.8492], ["Sc", 0.9886, 0.1313, 0.2771], ["Sc", 0.8229, 0.6809, 0.7951], ["O", 0.3097, 0.1373, 0.4968], ["O", 0.0956, 0.2167, 0.4451], ["Sc", 0.3687, 0.2285, 0.5767], ["O", 0.8718, 0.1105, 0.7801], ["Sc", 0.515, 0.5634, 0.3682], ["Sc", 0.3056, 0.3282, 0.2983], ["O", 0.7704, 0.3821, 0.6393], ["Sc", 0.7629, 0.6405, 0.4386], ["Sc", 0.0366, 0.2652, 0.5269], ["O", 0.7206, 0.2896, 0.8196], ["O", 0.0612, 0.8877, 0.5927], ["Sc", 0.2409, 0.1792, 0.4148], ["Sc", 0.3314, 0.11, 0.7173], ["O", 0.0504, 0.5939, 0.5197], ["Sc", 0.0315, 0.9286, 0.3467], ["O", 0.843, 0.1757, 0.5761], ["Sc", 0.1795, 0.4168, 0.4036], ["O", 0.779, 0.5156, 0.5147], ["O", 0.153, 0.1294, 0.3295], ["Sc", 0.689, 0.1444, 0.5097], ["Sc", 0.3978, 0.5501, 0.5079], ["Sc", 0.0398, 0.0615, 0.6251], ["O", 0.6189, 0.7121, 0.4695], ["O", 0.6809, 0.8296, 0.5862], ["O", 0.7956, 0.0708, 0.3353], ["Sc", 0.1454, 0.57, 0.7799], ["O", 0.6894, 0.5051, 0.7421], ["O", 0.1955, 0.4606, 0.4922], ["Sc", 0.2116, 0.3784, 0.642], ["O", 0.7429, 0.1583, 0.6876], ["O", 0.1287, 0.5717, 0.3866], ["O", 0.5487, 0.637, 0.6761], ["O", 0.0731, 0.7866, 0.315], ["O", 0.027, 0.2173, 0.6712], ["O", 0.5692, 0.8686, 0.6848], ["O", 0.2903, 0.5061, 0.3066], ["Sc", 0.5225, 0.8314, 0.4455], ["Sc", 0.7857, 0.8803, 0.5093], ["Sc", 0.941, 0.6771, 0.5612], ["Sc", 0.0494, 0.2747, 0.7569], ["O", 0.3282, 0.3695, 0.3874], ["H", 0.3583, 0.8483, 0.2395], ["H", 0.1562, 0.6616, 0.2505], ["H", 0.1605, 0.8141, 0.2964], ["H", 0.5148, 0.0855, 0.2935], ["H", 0.1204, 0.5114, 0.8866], ["H", 0.0554, 0.8961, 0.8352], ["H", 0.4866, 0.4317, 0.9016], ["H", 0.0913, 0.1361, 0.8412]]}, "definitions": "The barrier for holes is the channel's valence edge less the insulator's, and that for electrons is the insulator's conduction edge less the channel's. By our own rule, the glass's valence edge passes over one filled level for every 20 anions, which in oxides usually puts it 0.2 to 0.7 eV under the highest, and with nitrogen can put it further. Its conduction edge passes over up to as many empty levels that are spread over fewer than ten atoms.", "run_times": ["r²SCAN and HSE06 on the channel in our DFT code, 2 runs (3 to 12 atoms): 10 to 58 s each on 16 vCPUs (AMD EPYC).", "melt, quench and vibrations of the glass with PET-MAD, 6 runs (105 atoms): 959 to 2,937 s each on 4 vCPUs (AMD EPYC, Intel Xeon).", "r²SCAN relaxation of the glass in our DFT code, 6 runs (105 atoms): 75 to 466 s each on 16 vCPUs (AMD EPYC, Intel Xeon).", "levels of the glass in our DFT code, once with HSE06 and twice with dielectric-dependent PBE0, 6 runs (105 atoms): 253 to 497 s each on 16 vCPUs (AMD EPYC).", "melt and quench of the film with PET-MAD, 16 runs (137 atoms): 1,564 to 3,142 s each on 4 vCPUs (AMD EPYC).", "relaxation of the sheet on the film with PET-MAD and D3, 16 runs (173 atoms): 269 to 439 s each on 4 vCPUs (AMD EPYC, Intel Xeon).", "r²SCAN+rVV10 relaxation of the stack in our DFT code, 16 runs (173 atoms): 77 to 180 s each on 16 vCPUs (AMD EPYC, Intel Xeon)."]}